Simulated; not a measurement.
{"material": "amorphous SiO₂/largely crystalline HfO₂ with an oxide layer of 75% Sn and 25% Ga", "family": "dipole layers between amorphous silica and largely crystalline hafnia", "design": {"dopant": "Sn", "codopant": "Ga", "share": 25}, "added_cations_1e14_per_cm2": {"Ga": 1.81, "Sn": 5.44}, "method": "Learned potentials made this structure. NEP89 quenched the two films, and PET-MAD relaxed them, and then, with every mass set to 25 u, melted the middle of the stack at 5000 K, held it at 3200 K for 4.5 ps, cooled it to 1400 K in 9 ps and then to 100 K, and relaxed it. r²SCAN at 500 eV (PAW, Γ point, dipole correction) then relaxed it for up to 12 steps, towards 0.12 eV/Å. Atoms tagged 0 stayed where the potentials put them, and those tagged 2 moved as one body. The undoped stacks' and crystalline oxides' values were calculated beforehand in the DFT code, with the same PAW files. A threshold shift is the vacuum step of a blank, which is the same stack with a layer of HfO₂, less this stack's.", "check_against_measurements": "This method missed its check: for six elements, differences between mean shifts were 0.32 V off, where 0.25 was allowed and predicting no change gives 0.44. That supports a large change's direction, and not its size. The other quantities are unchecked. No measured shift was compared for Ga. No measured shift was compared for Sn.", "limits": "There is no silicon channel, gate metal or fixed charge, and the layer was put at the interface by hand. The potentials have no explicit long-range electrostatics. PET-MAD's energies favour large dipoles more than r²SCAN's do, so it probably exaggerates differences between layers. The slab's free faces can set its gap. The melt's height is fixed by an assumed volume for each oxide, which the added thickness mostly repeats.", "note": "This is one small glass. Its step scatters from glass to glass by 0.6 to 1.2 V, depending on the layer, so only the mean of many is a prediction. A state's shares are as the DFT code divides it among the atoms, and another division would give other shares.", "zero_of_the_shifts": "The blank only adds HfO₂ to HfO₂, which should shift nothing, yet its vacuum step lies 0.26 ± 0.05 V from that of the stack with no layer, for an unknown cause. So the zero of these shifts is unsure by about that much, and those from the blank were mostly more negative than the measured ones.", "threshold_shift_of_all_cells_V": {"mean": 0.114, "standard_error": 0.069, "cells": 120, "mean_from_the_stack_with_no_layer": 0.375}, "r2SCAN": {"vacuum_step_hafnia_less_silica_eV": -2.126, "slab_gap_eV": 3.493, "highest_filled_state_shares": {"Si": 0.03, "O": 0.96, "Hf": 0.0, "Sn": 0.0, "Ga": 0.01}, "lowest_empty_state_shares": {"Si": 0.02, "O": 0.61, "Hf": 0.05, "Sn": 0.29, "Ga": 0.03}, "threshold_shift_V": 0.26, "largest_force_left_eV_per_angstrom": 0.081, "dopants": {"Ga": {"effective_coordination_number": 4.3, "oxygen_bond_angstrom": 1.887, "share_of_its_oxygens_on_Si": 0.14, "share_of_its_oxygens_on_Hf": 0.57}, "Sn": {"effective_coordination_number": 4.81, "oxygen_bond_angstrom": 2.014, "share_of_its_oxygens_on_Si": 0.52, "share_of_its_oxygens_on_Hf": 0.39}}, "Si_O_Si_bridges": 41, "oxygens_on_one_Si": 14, "O_O_bonds": 0}, "structure_from_the_learned_potentials": {"cell_angstrom": [10.5, 10.5, 29.0], "elements": "Si O O O O Si O Si O O O O O O O O Si O O O O Si Si O Si Si Si Si O O O O O O O O O Si O O O Si Si O O O Si O Si Si Si Si O O Si O O O O O O O Si Si O O Si Si O Si O O O O O O O Hf O O O O O O Hf Hf Hf Hf Hf Hf Hf O O Hf Hf Hf Hf Hf Hf Hf Hf Hf Hf O O O O O Hf O O O Hf O O Hf O O O O O O O O O O O O O Hf O O Hf O O O O O Hf O O O O O O O O O Sn O O O Sn O O O Sn O O Sn Sn O O Sn O Ga Ga", "tags": "00000110011001011111111110001000100000011011111001110100100101001111111022111212111212111222212111111221221221112122111222122212221122221112211211111111111111111111111", "positions_angstrom": [[9.438, 1.567, 7.221], [3.667, 6.087, 7.381], [10.252, 8.343, 5.601], [7.912, 2.169, 7.374], [0.241, 3.894, 8.502], [10.06, 9.623, 11.597], [3.811, 1.644, 13.736], [0.986, 3.529, 7.129], [6.335, 0.138, 7.136], [5.954, 5.943, 11.79], [6.529, 8.42, 12.235], [3.45, 8.221, 8.904], [4.907, 9.695, 5.244], [1.548, 2.449, 10.326], [9.073, 8.654, 8.1], [2.587, 4.019, 12.253], [2.152, 3.924, 10.706], [6.138, 3.528, 14.653], [1.156, 5.194, 10.363], [6.934, 0.531, 11.054], [5.89, 10.49, 13.386], [7.111, 7.043, 11.604], [7.714, 3.018, 14.497], [3.492, 4.123, 9.82], [10.23, 4.987, 9.597], [6.342, 1.71, 7.491], [2.511, 9.424, 8.314], [1.383, 8.343, 5.804], [1.484, 10.423, 14.867], [2.467, 2.821, 7.251], [5.47, 8.047, 7.184], [5.261, 2.635, 6.675], [8.364, 3.751, 13.214], [9.355, 0.16, 6.44], [1.267, 4.969, 6.455], [10.402, 2.577, 6.365], [9.43, 6.233, 8.841], [3.481, 10.419, 5.656], [10.253, 1.352, 8.615], [1.847, 10.41, 9.4], [5.386, 6.311, 9.197], [2.72, 5.62, 6.134], [4.309, 0.401, 12.873], [9.226, 4.475, 10.796], [5.774, 1.741, 9.011], [7.222, 5.971, 14.859], [1.152, 1.395, 15.414], [7.583, 8.795, 5.855], [6.082, 9.27, 6.32], [5.772, 1.598, 10.615], [1.836, 9.29, 13.753], [9.036, 7.715, 9.396], [2.229, 6.995, 5.37], [5.978, 3.124, 11.127], [9.071, 9.065, 6.511], [2.196, 9.582, 5.085], [8.658, 9.763, 12.372], [1.453, 8.596, 7.41], [3.56, 4.339, 5.468], [7.604, 7.516, 10.119], [3.37, 10.364, 7.296], [10.011, 8.437, 10.474], [4.518, 7.212, 8.193], [3.714, 2.834, 6.154], [7.781, 1.429, 14.485], [0.046, 5.202, 13.079], [7.068, 9.954, 12.269], [9.133, 4.931, 12.391], [3.311, 9.649, 13.106], [0.806, 1.109, 9.812], [4.459, 0.878, 11.314], [3.457, 1.497, 5.225], [0.322, 9.891, 21.888], [3.827, 2.117, 22.096], [8.908, 5.987, 19.989], [9.146, 0.751, 19.338], [1.724, 0.801, 19.391], [7.325, 0.645, 23.477], [5.527, 3.474, 20.184], [7.321, 9.89, 21.89], [2.944, 4.309, 17.99], [5.499, 5.992, 19.53], [2.037, 3.514, 20.224], [5.573, 7.051, 23.908], [7.274, 4.757, 19.767], [3.825, 0.643, 23.476], [9.044, 2.156, 17.639], [7.441, 9.975, 19.74], [1.994, 7.592, 18.704], [2.074, 8.482, 22.373], [9.074, 3.235, 22.392], [9.072, 4.609, 23.862], [2.075, 1.795, 23.912], [9.191, 7.327, 18.522], [5.574, 8.481, 22.372], [0.247, 10.1, 19.83], [2.061, 2.449, 18.269], [5.818, 1.974, 18.224], [5.608, 7.603, 18.171], [3.85, 4.769, 19.794], [3.89, 10.201, 19.758], [7.323, 5.901, 23.487], [3.823, 5.902, 23.486], [5.609, 8.741, 20.174], [9.073, 7.05, 23.908], [5.572, 9.856, 23.839], [6.146, 8.596, 16.241], [2.072, 4.609, 23.861], [5.575, 3.233, 22.393], [4.906, 6.149, 16.824], [2.584, 6.248, 19.992], [0.139, 3.275, 18.317], [0.323, 5.901, 23.486], [1.211, 5.195, 15.629], [3.822, 4.641, 21.907], [0.324, 0.645, 23.476], [5.831, 0.671, 19.798], [7.421, 0.77, 17.495], [0.294, 8.751, 18.356], [0.323, 4.643, 21.906], [5.573, 4.61, 23.861], [7.324, 4.643, 21.906], [2.111, 8.953, 20.291], [0.324, 2.12, 22.097], [9.076, 9.854, 23.841], [2.072, 7.051, 23.906], [3.876, 1.526, 18.655], [3.824, 7.365, 22.091], [0.323, 7.364, 22.089], [9.074, 8.48, 22.373], [7.431, 3.267, 18.409], [2.464, 2.012, 16.269], [2.076, 3.234, 22.392], [9.075, 1.793, 23.914], [7.323, 7.364, 22.09], [7.326, 2.119, 22.098], [0.015, 1.299, 16.586], [3.441, 4.336, 14.922], [0.157, 4.651, 19.838], [5.577, 1.794, 23.915], [2.075, 9.856, 23.841], [0.419, 6.193, 18.557], [9.099, 8.716, 20.281], [3.819, 9.89, 21.888], [5.183, 3.526, 17.05], [0.76, 9.283, 12.572], [8.398, 6.408, 12.383], [10.377, 0.576, 10.998], [7.826, 7.675, 15.452], [9.59, 7.281, 16.382], [2.348, 7.081, 16.836], [0.784, 2.447, 14.266], [1.551, 4.233, 13.915], [7.452, 6.002, 17.825], [1.726, 7.831, 14.388], [7.475, 8.526, 18.362], [6.8, 0.028, 15.584], [5.227, 1.047, 16.283], [8.295, 9.434, 14.872], [4.373, 2.616, 15.321], [5.181, 4.803, 10.453], [9.035, 3.54, 20.353], [8.276, 3.466, 16.017], [6.525, 4.872, 16.346], [3.86, 8.741, 18.346], [0.814, 6.986, 15.688], [3.123, 5.411, 16.443]]}, "structure_after_r2SCAN": {"cell_angstrom": [10.5, 10.5, 29.0], "elements": "Si O O O O Si O Si O O O O O O O O Si O O O O Si Si O Si Si Si Si O O O O O O O O O Si O O O Si Si O O O Si O Si Si Si Si O O Si O O O O O O O Si Si O O Si Si O Si O O O O O O O Hf O O O O O O Hf Hf Hf Hf Hf Hf Hf O O Hf Hf Hf Hf Hf Hf Hf Hf Hf Hf O O O O O Hf O O O Hf O O Hf O O O O O O O O O O O O O Hf O O Hf O O O O O Hf O O O O O O O O O Sn O O O Sn O O O Sn O O Sn Sn O O Sn O Ga Ga", "tags": "00000110011001011111111110001000100000011011111001110100100101001111111022111212111212111222212111111221221221112122111222122212221122221112211211111111111111111111111", "positions_angstrom": [[9.438, 1.567, 7.221], [3.667, 6.087, 7.381], [10.252, 8.343, 5.601], [7.912, 2.169, 7.374], [0.241, 3.894, 8.502], [10.125, 9.647, 11.613], [4.076, 1.806, 13.82], [0.986, 3.529, 7.129], [6.335, 0.138, 7.136], [6.028, 5.971, 11.803], [6.571, 8.466, 12.248], [3.45, 8.221, 8.904], [4.907, 9.695, 5.244], [1.573, 2.472, 10.341], [9.073, 8.654, 8.1], [2.69, 4.125, 12.228], [2.238, 3.936, 10.682], [6.371, 3.812, 14.683], [1.292, 5.225, 10.264], [7.038, 0.541, 11.019], [6.063, 10.581, 13.414], [7.169, 7.093, 11.613], [7.926, 3.242, 14.542], [3.617, 4.035, 9.833], [10.316, 5.028, 9.581], [6.342, 1.71, 7.491], [2.511, 9.424, 8.314], [1.383, 8.343, 5.804], [1.644, 10.64, 14.868], [2.467, 2.821, 7.251], [5.47, 8.047, 7.184], [5.261, 2.635, 6.675], [8.602, 3.929, 13.268], [9.355, 0.16, 6.44], [1.267, 4.969, 6.455], [10.402, 2.577, 6.365], [9.43, 6.233, 8.841], [3.481, 10.419, 5.656], [10.253, 1.352, 8.615], [1.849, 10.419, 9.402], [5.403, 6.318, 9.197], [2.72, 5.62, 6.134], [4.49, 0.55, 12.933], [9.397, 4.561, 10.854], [5.796, 1.744, 9.013], [7.529, 6.25, 14.913], [1.39, 1.619, 15.442], [7.583, 8.795, 5.855], [6.082, 9.27, 6.32], [5.899, 1.651, 10.607], [1.962, 9.49, 13.754], [9.07, 7.73, 9.403], [2.229, 6.995, 5.37], [6.177, 3.182, 11.077], [9.071, 9.065, 6.511], [2.196, 9.582, 5.085], [8.726, 9.744, 12.424], [1.453, 8.596, 7.41], [3.56, 4.339, 5.468], [7.63, 7.563, 10.121], [3.37, 10.364, 7.296], [10.056, 8.447, 10.495], [4.518, 7.212, 8.193], [3.714, 2.834, 6.154], [7.937, 1.655, 14.501], [0.236, 5.436, 13.088], [7.147, 9.985, 12.25], [9.322, 5.1, 12.411], [3.433, 9.845, 13.121], [0.817, 1.132, 9.81], [4.596, 1.011, 11.375], [3.457, 1.497, 5.225], [0.651, 10.237, 21.945], [4.155, 2.463, 22.153], [9.222, 6.28, 20.036], [9.456, 1.04, 19.39], [2.016, 1.129, 19.452], [7.654, 0.991, 23.534], [5.851, 3.787, 20.247], [7.65, 10.237, 21.946], [3.252, 4.588, 18.029], [5.837, 6.291, 19.584], [2.361, 3.846, 20.276], [5.902, 7.398, 23.964], [7.59, 5.056, 19.809], [4.153, 0.99, 23.532], [9.345, 2.427, 17.706], [7.758, 10.275, 19.787], [2.33, 7.919, 18.718], [2.402, 8.828, 22.429], [9.403, 3.582, 22.449], [9.401, 4.956, 23.918], [2.404, 2.141, 23.969], [9.522, 7.624, 18.59], [5.903, 8.828, 22.429], [0.569, 10.403, 19.882], [2.376, 2.738, 18.302], [6.123, 2.265, 18.278], [5.909, 7.886, 18.21], [4.179, 5.07, 19.839], [4.216, 10.497, 19.814], [7.652, 6.248, 23.544], [4.152, 6.248, 23.543], [5.908, 9.06, 20.225], [9.402, 7.397, 23.964], [5.901, 10.202, 23.896], [6.457, 8.844, 16.298], [2.4, 4.956, 23.918], [5.903, 3.58, 22.45], [5.193, 6.412, 16.872], [3.016, 6.614, 19.987], [0.452, 3.547, 18.366], [0.652, 6.247, 23.542], [1.46, 5.421, 15.664], [4.15, 4.988, 21.964], [0.653, 0.991, 23.532], [6.156, 0.976, 19.856], [7.712, 1.041, 17.558], [0.613, 9.055, 18.405], [0.651, 4.989, 21.962], [5.902, 4.956, 23.918], [7.653, 4.99, 21.963], [2.438, 9.274, 20.335], [0.653, 2.466, 22.154], [9.405, 10.2, 23.897], [2.401, 7.397, 23.962], [4.185, 1.824, 18.726], [4.152, 7.711, 22.147], [0.651, 7.711, 22.146], [9.403, 8.827, 22.429], [7.742, 3.546, 18.478], [2.712, 2.212, 16.313], [2.404, 3.58, 22.449], [9.403, 2.14, 23.971], [7.652, 7.711, 22.146], [7.654, 2.466, 22.155], [0.238, 1.547, 16.602], [3.676, 4.557, 14.936], [0.476, 4.931, 19.887], [5.905, 2.14, 23.971], [2.403, 10.203, 23.897], [0.764, 6.505, 18.664], [9.424, 9.032, 20.339], [4.148, 10.236, 21.944], [5.477, 3.789, 17.08], [0.857, 9.412, 12.593], [8.498, 6.52, 12.368], [10.371, 0.604, 10.991], [8.148, 7.939, 15.517], [9.887, 7.521, 16.474], [2.647, 7.328, 16.858], [1.035, 2.684, 14.306], [1.753, 4.473, 13.927], [7.753, 6.263, 17.866], [1.906, 8.04, 14.413], [7.78, 8.79, 18.442], [7.075, 0.272, 15.651], [5.509, 1.309, 16.348], [8.642, 9.714, 15.029], [4.639, 2.855, 15.351], [5.262, 4.82, 10.461], [9.358, 3.836, 20.407], [8.502, 3.692, 16.052], [6.812, 5.142, 16.383], [4.182, 9.051, 18.375], [1.087, 7.208, 15.762], [3.416, 5.659, 16.462]]}, "run_times": ["melt and quench of 2 cells with the learned potential PET-MAD, 64 runs (167 atoms): 2,105 to 6,058 s each on 4 vCPUs (AMD EPYC, Intel Xeon).", "r²SCAN relaxation, 128 runs (167 atoms): 113 to 1,350 s each on 16 vCPUs (AMD EPYC, Intel Xeon).", "HSE06 single point, 4 runs (167 atoms): 551 to 1,048 s each on 16 vCPUs (Intel Xeon)."]}